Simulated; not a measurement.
{"what": "The passage of one Cd atom through monolayer 1T-PtSe₂ with one Se vacancy in the upper face.", "series": ["Metals through monolayer 1T-PtSe₂ with one Se vacancy in the upper face (the metal changes)", "Cd through openings in monolayer 1T-PtSe₂ (the opening changes)", "Cd through sheets with one chalcogen vacancy in the upper face (the sheet changes)"], "method": "Plane-wave PAW DFT in our DFT code, with a smooth cutoff about 570 eV, Gaussian smearing of 0.01 eV, a dipole correction and a search for lower electronic states at each minimum and top. Structures, and every value that names no other method, are from r²SCAN+rVV10 on Γ alone, at its own lattice constant. The values of HSE06+rVV10, rev-vdW-DF2, RPBE are single points at those structures, and not their own minima or saddles. HSE06's rVV10 has our DFT code's own fitted damping. RPBE has no dispersion. Each value under energies includes the change that r²SCAN+rVV10 gave on a Γ-centred 3×3 k-mesh. The periodic cell is neutral, with one guest, and the sheet free-standing, with no substrate, metal film or field. Energies are static, with no zero-point or thermal terms, and with collinear spin and no spin–orbit coupling.", "search": "The learned potential PET-MAD-S 1.6 proposed the structures: it dropped the atom on up to ten spots of each face (or of one, where they're alike) and put it at 16 random places in the sheet, all within 2.7 Å of the defect's middle, and relaxed 15 ways through, of which 2 had their minima relaxed in DFT. The minima and tops given here were then relaxed in r²SCAN+rVV10, with every atom free and the cell fixed, the tops by a climbing elastic band. The atom was also dropped into the widest channel in r²SCAN+rVV10 itself. The path is the lowest over all those hops, which may be joined through copies by symmetry. Hops that looked far lower than the highest weren't climbed. No path was tried on which the atom stays behind in place of one of the sheet's, so a lower route may exist.", "lab_check": "The barriers are unchecked, as we found no measured one for a metal's passage through a known opening. Against related measurements, mostly on supported sheets or bulk crystals, r²SCAN+rVV10 missed two of our marks. Taking a top under the free atom's energy plus 0.3 eV as passable, it gave 4 of 5 reported outcomes (3 of them inferred with DFT's help), but not the only one that was blocked, Au at bilayer silica. For K on graphene it gave a binding 46% (0.46 eV) stronger, and a height just over 7% lower, than those on graphite, against marks of 25% and 7%. It met our marks on 6 bond lengths in graphene's holes (1.2% off on average; 4 are EXAFS fits of N-doped carbon powders) and on adatoms' sites and magnetism (5 of 6 right, but not Co's site).", "known_errors": "The search can miss a lower path or minimum. A second one, with other random starts and twice the effort, moved 5 of 58 random cases' barriers by over 0.1 eV: one down by 0.4 eV (53%), and four up by 8 to 14%. Another learned potential led DFT to a barrier over 0.1 eV lower in 2 of 27 (by 4 to 5%), and to such a deeper minimum in 1 of 28 (by 7% of its binding). Cells about twice as large moved 10 barriers by 0.05 eV on average (1.5% of their mean, but 45% of the smallest), and their binding energies by up to 7%, though the cases that depend most on the k-mesh weren't among them. In 4 cases VASP, on the same structures, differed by up to 0.02 eV in the barrier (at most 8%) and up to 0.13 eV in the binding energy (29% of that one).", "definitions": "A minimum counts if the guest has pulled none of the sheet's atoms from its place and lies within 3.5 Å of the defect's axis, or else only where no other was found. A landing is the lowest such one that an atom dropped from that side relaxed into, which can lie within the sheet, or at which the proposed paths stopped at over 1.8 Å from the middle on that side, if the way from there has the same top. A barrier is the path's top over that landing, so it leaves out the energy to get away again afterwards. The binding energy is the free atom's and the empty sheet's, less that of the deepest minimum that counts, which needn't lie on the path. A height is over the sheet's middle plane, as that lies about the atom. The solid metal is hcp Cd.", "empty_sheet": {"cell": "Pt16Se31", "unstrained_lattice_constant_A": 3.684, "faces_are_alike": false, "widest_straight_channel_radius_to_the_nuclei_A": 2.09, "cell_moment_muB": {"r²SCAN+rVV10": 0.0, "HSE06+rVV10": 0.0, "rev-vdW-DF2": 0.0, "RPBE": 0.0}, "highest_filled_and_lowest_empty_level_from_the_upper_vacuum_eV": {"r²SCAN+rVV10": [-5.75, -4.65], "HSE06+rVV10": [-5.93, -4.52]}, "about": "This is the lowest form that was found from starts near the plain cut. One whose atoms have hopped to other sites could be lower.", "largest_move_as_the_opening_relaxed_A": 0.09}, "free_atom_moment_muB": {"r²SCAN+rVV10": 0.0, "HSE06+rVV10": 0.0, "rev-vdW-DF2": 0.0, "RPBE": 0.0}, "outcome": "In r²SCAN+rVV10 the cell's moment is 2 μB at the upper landing and 0 at the top, so the barrier assumes that the spin changes freely on the way.", "energies": {"barrier_from_above_eV": {"r²SCAN+rVV10": 1.98, "HSE06+rVV10": 2.15, "rev-vdW-DF2": 1.74, "RPBE": 1.55}, "barrier_from_below_eV": {"r²SCAN+rVV10": 0.74, "HSE06+rVV10": 0.79, "rev-vdW-DF2": 1.02, "RPBE": 1.08}, "binding_energy_eV": {"r²SCAN+rVV10": 1.54, "HSE06+rVV10": 1.64, "rev-vdW-DF2": 0.82, "RPBE": 0.09}, "top_over_the_free_atom_eV": {"r²SCAN+rVV10": 0.44, "HSE06+rVV10": 0.52, "rev-vdW-DF2": 0.92, "RPBE": 1.46}, "deepest_minimum_over_the_solid_metal_eV": {"r²SCAN+rVV10": -0.21}, "top_over_the_solid_metal_eV": {"r²SCAN+rVV10": 1.77}, "deepest_minimum_over_an_adatom_on_the_perfect_sheet_eV": {"r²SCAN+rVV10": -1.25, "HSE06+rVV10": -1.38, "rev-vdW-DF2": -0.74, "RPBE": -0.5}, "top_over_an_adatom_on_the_perfect_sheet_eV": {"r²SCAN+rVV10": 0.73, "HSE06+rVV10": 0.77, "rev-vdW-DF2": 1.0, "RPBE": 1.05}}, "rates": {"about": "log₁₀ of the passages a second of an atom at the upper landing, by Arrhenius's law with an assumed, and not calculated, attempt frequency of 10¹³ per second. It leaves out getting away on the far side, and the atom's leaving by easier ways.", "at_100_C": {"r²SCAN+rVV10": -13.7, "HSE06+rVV10": -16.0, "rev-vdW-DF2": -10.5, "RPBE": -7.9, "spread_in_decades": 8.1}, "at_400_C": {"r²SCAN+rVV10": -1.8, "HSE06+rVV10": -3.1, "rev-vdW-DF2": 0.0, "RPBE": 1.4, "spread_in_decades": 4.5}}, "landing_from_above": {"height_A": 1.52, "nearest_neighbours_A": {"Pt": [2.66, 2.66, 2.66]}, "guest_hirshfeld_moment_muB": 0.07, "guest_bader_charge_e": 0.67, "largest_move_of_a_sheet_atom_A": 0.15, "cell_moment_muB": {"r²SCAN+rVV10": 2.0, "HSE06+rVV10": 2.0, "rev-vdW-DF2": 2.0, "RPBE": 2.0}, "highest_filled_and_lowest_empty_level_from_the_upper_vacuum_eV": {"r²SCAN+rVV10": [-5.09, -4.52], "HSE06+rVV10": [-5.38, -4.38]}}, "landing_from_below": {"height_A": -3.29, "nearest_neighbours_A": {"Se": [2.9, 2.9, 2.91]}, "guest_hirshfeld_moment_muB": 0.0, "guest_bader_charge_e": 0.38, "largest_move_of_a_sheet_atom_A": 0.08, "cell_moment_muB": {"r²SCAN+rVV10": 0.0, "HSE06+rVV10": 0.0, "rev-vdW-DF2": 0.0, "RPBE": 0.0}, "highest_filled_and_lowest_empty_level_from_the_upper_vacuum_eV": {"r²SCAN+rVV10": [-5.48, -4.74], "HSE06+rVV10": [-5.63, -4.61]}}, "top_of_the_path": {"height_A": -0.59, "nearest_neighbours_A": {"Se": [2.57, 2.58, 2.7], "Pt": [2.59]}, "guest_hirshfeld_moment_muB": 0.0, "guest_bader_charge_e": 0.74, "sheet_bonds_opened": ["Pt–Se from 2.47 to 4.44 Å", "Pt–Se from 2.47 to 4.45 Å", "Pt–Se from 2.52 to 3.64 Å"], "largest_move_of_a_sheet_atom_A": 2.01, "cell_moment_muB": {"r²SCAN+rVV10": 0.0, "HSE06+rVV10": 0.0, "rev-vdW-DF2": 0.0, "RPBE": 0.0}, "highest_filled_and_lowest_empty_level_from_the_upper_vacuum_eV": {"r²SCAN+rVV10": [-5.44, -5.37], "HSE06+rVV10": [-5.72, -5.33]}, "energy_of_bending_the_sheet_alone_eV": 4.85}, "path": {"about": "From above to below, in r²SCAN+rVV10, without the finer mesh. Energies count from the landing from above, and the images' include the smearing's entropy.", "steps": [{"minimum_eV": 0.0, "height_A": 1.52, "nearest_neighbours_A": {"Pt": [2.66, 2.66, 2.66]}}, {"hop": "climbed", "top_eV": 1.46, "images_height_A": [1.52, 1.19, 0.69, 0.3, 0.13], "images_eV": [0.0, 1.03, 1.46, 1.27, 1.0], "images_cell_moment_muB": [2.0, 2.0, 0.0, 0.0, 0.0]}, {"minimum_eV": 1.0, "height_A": 0.13, "nearest_neighbours_A": {"Pt": [2.61, 2.72, 2.72], "Se": [2.66, 2.66]}}, {"hop": "climbed", "images_height_A": [0.13, -0.71, -0.59, -0.83, -1.1, -1.9, -1.9], "images_eV": [1.0, 1.39, 1.79, 1.73, 1.51, 1.1, 0.94], "images_cell_moment_muB": [0, 0, 0, 0, 0, 0, 0]}, {"minimum_eV": 0.94, "height_A": -1.9, "nearest_neighbours_A": {"Se": [2.57, 2.61, 2.62], "Pt": [2.7]}}, {"hop": "climbed", "top_eV": 0.99, "images_height_A": [-1.9, -1.99, -2.04, -2.2, -2.35], "images_eV": [0.94, 0.99, 0.93, 0.92, 0.86], "images_cell_moment_muB": [0, 0, 0, 0, 0]}, {"minimum_eV": 0.86, "height_A": -2.35, "nearest_neighbours_A": {"Se": [2.51, 2.72, 2.72], "Pt": [2.68]}}, {"hop": "climbed", "top_eV": 1.25, "images_height_A": [-2.35, -2.77, -3.16, -3.57, -3.64, -3.51, -3.29], "images_eV": [0.86, 1.08, 1.25, 0.95, 0.94, 0.85, 0.73], "images_cell_moment_muB": [0.0, 0.0, 0.0, 0.0, 0.0, 0.0, 0.0]}, {"minimum_eV": 0.73, "height_A": -3.29, "nearest_neighbours_A": {"Se": [2.9, 2.9, 2.91]}}], "crosses_this_far_from_the_axis_A": 0.8, "higher_paths_tops_eV": [2.13]}, "structures": {"about": "Cartesian positions in Å, from r²SCAN+rVV10, of the guest and of 24 of the sheet's atoms about its way.", "cell": [[14.737, 0.0, 0.0], [-7.368, 12.763, 0.0], [0.0, 0.0, 17.0]], "empty": ["Pt -1.81 1.04 -0.08", "Se -1.84 -1.06 -1.37", "Se -1.80 3.12 1.31", "Se -3.71 2.14 -1.32", "Pt 0.00 -2.09 -0.08", "Se 1.81 -3.12 1.31", "Se 0.00 -4.29 -1.31", "Pt 1.81 1.04 -0.08", "Se 3.61 0.00 1.31", "Se 1.84 -1.06 -1.37", "Pt 0.00 4.24 -0.02", "Se 1.80 3.13 1.31", "Se 0.00 2.12 -1.37", "Se -1.85 5.31 -1.32", "Pt 3.67 -2.12 -0.02", "Pt 5.50 1.06 0.03", "Se 5.52 -1.05 -1.32", "Pt 3.67 4.24 0.03", "Se 5.51 3.18 1.37", "Se 3.71 2.14 -1.32", "Se 1.85 5.31 -1.32", "Se -3.61 0.00 1.31", "Pt -3.67 -2.12 -0.02", "Se -1.81 -3.12 1.31"], "landing_from_above": ["Cd 0.00 0.00 1.54", "Pt -1.88 1.09 0.01", "Se -1.82 -1.05 -1.28", "Se -1.85 3.19 1.33", "Se -3.80 2.20 -1.41", "Pt 0.00 -2.17 0.01", "Se 1.84 -3.20 1.34", "Se 0.00 -4.39 -1.41", "Pt 1.88 1.09 0.01", "Se 3.69 0.01 1.33", "Se 1.82 -1.05 -1.28", "Pt 0.00 4.25 0.01", "Se 1.85 3.19 1.33", "Se 0.00 2.10 -1.28", "Se -1.84 5.31 -1.32", "Pt 3.68 -2.13 0.01", "Pt 5.53 1.07 -0.01", "Se 5.52 -1.06 -1.32", "Pt 3.69 4.25 -0.01", "Se 5.53 3.19 1.32", "Se 3.81 2.20 -1.41", "Se 1.84 5.31 -1.32", "Se -3.69 0.01 1.33", "Pt -3.68 -2.13 0.01", "Se -1.84 -3.20 1.34"], "landing_from_below": ["Cd 0.00 0.00 -3.37", "Pt -1.81 1.05 -0.14", "Se -1.86 -1.08 -1.42", "Se -1.81 3.10 1.29", "Se -3.73 2.15 -1.33", "Pt 0.00 -2.09 -0.14", "Se 1.78 -3.11 1.29", "Se 0.00 -4.31 -1.33", "Pt 1.81 1.05 -0.14", "Se 3.58 0.02 1.29", "Se 1.87 -1.08 -1.42", "Pt 0.00 4.26 0.02", "Se 1.81 3.10 1.29", "Se 0.00 2.15 -1.42", "Se -1.84 5.32 -1.30", "Pt 3.69 -2.13 0.02", "Pt 5.50 1.06 0.03", "Se 5.52 -1.07 -1.30", "Pt 3.67 4.24 0.03", "Se 5.52 3.18 1.37", "Se 3.73 2.15 -1.33", "Se 1.84 5.32 -1.30", "Se -3.58 0.02 1.29", "Pt -3.69 -2.13 0.02", "Se -1.78 -3.11 1.29"], "top_of_the_path": ["Cd 1.64 0.95 -0.63", "Pt -1.91 1.08 -0.17", "Se -1.85 -1.08 -1.43", "Se -1.87 3.14 1.24", "Se -3.77 2.15 -1.40", "Pt -0.01 -2.19 -0.16", "Se 1.79 -3.18 1.25", "Se -0.02 -4.32 -1.39", "Pt 2.40 1.38 1.81", "Se 3.99 -0.28 1.57", "Se 1.86 -1.43 -1.59", "Pt -0.07 4.29 -0.05", "Se 1.76 3.63 1.57", "Se -0.31 2.32 -1.60", "Se -1.90 5.31 -1.41", "Pt 3.68 -2.19 -0.04", "Pt 5.54 1.02 0.04", "Se 5.53 -1.08 -1.32", "Pt 3.65 4.27 0.04", "Se 5.49 3.17 1.35", "Se 3.89 2.23 -1.40", "Se 1.82 5.31 -1.32", "Se -3.60 -0.01 1.27", "Pt -3.68 -2.13 -0.05", "Se -1.81 -3.13 1.27"]}, "run_times": ["relaxation with r²SCAN+rVV10 in our DFT code (3 atoms): 9 s on 8 vCPUs (AMD EPYC).", "starting structures, relaxed by the learned potential PET-MAD-S 1.6 (47 atoms): 26 s on 4 vCPUs (AMD EPYC).", "r²SCAN+rVV10 relaxations in our DFT code, with searches for lower electronic states, 24 runs (47 to 48 atoms): 102 to 1,449 s each on 16 vCPUs (AMD EPYC, Intel Xeon).", "a search for resting places and paths, by the learned potential PET-MAD-S 1.6 (48 atoms): 592 s on 8 vCPUs (AMD EPYC).", "r²SCAN+rVV10 climbing elastic band in our DFT code, with a search for lower electronic states at its top, 6 runs (48 atoms): 494 to 2,542 s each on 16 vCPUs (AMD EPYC, Intel Xeon).", "single points in our DFT code, with searches for lower electronic states, by r²SCAN+rVV10, rev-vdW-DF2, RPBE, 5 runs (1 to 48 atoms): 96 to 2,306 s each on 16 vCPUs (AMD EPYC, Intel Xeon).", "HSE06+rVV10 single point in our DFT code, started from r²SCAN+rVV10's, with searches for lower electronic states, 4 runs (1 to 48 atoms): 15 to 67 s each on one H100.", "single points in our DFT code, with searches for lower electronic states, by r²SCAN+rVV10 (47 atoms): 494 s on 16 vCPUs (AMD EPYC).", "HSE06+rVV10 single point in our DFT code, started from r²SCAN+rVV10's, with searches for lower electronic states (47 atoms): 42 s on one H200.", "r²SCAN+rVV10 relaxation of the solid metal in our DFT code (2 atoms): 46 s on 8 vCPUs (Intel Xeon)."]}